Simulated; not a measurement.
{"formula": "RbInNpCl6", "space_group": "P4_2nm", "property": "magnetic ground state among collinear orders", "method": {"name": "r²SCAN+rVV10", "program": "dft", "known_error": "On compounds of Ce, Yb and the actinides in our tests, it told rightly whether a magnet has a net moment or is an antiferromagnet in 29 of 41, and gave moments to 30 of 43 that have no magnetic order."}, "notes": ["The moments are spins alone, and a site's is that within a sphere whose radius is about 0.4 of its atom's shortest bond.", "The values with spin–orbit coupling rest on a further run, with no atom moved and the spins started along c. All the others leave it out. A small change in an actinide's spin doesn't show that the coupling matters little.", "A partly filled 5f shell has several states in r²SCAN, and a calculation can end in one that is up to 0.1 eV per atom above the lowest, with another gap and another ranking of the magnetic orders.", "The moments on neptunium are the spins alone, without the orbital moment, which opposes the spin and is usually as large or larger. The real moments on neptunium, and their order, may be quite different, or they may vanish.", "r²SCAN puts the filled 5f levels of neptunium too high and the empty ones too low, so the real gap may be much wider than r²SCAN's, as it was by 1.5 to 2 eV in our tests of three dioxides."], "caution": "Some of these results are doubtful; see the notes after them.", "values": {"magnetic_order": "ferromagnetic", "kind_of_order_is_decided_in_this_method": false, "net_moment_μB_per_formula_unit": 3.0, "magnetisation_T": 0.11, "site_moments_μB": {"Np": 2.88}, "with_spin_orbit": {"sizes_of_spin_moments_μB": {"Np": 2.73}, "net_spin_moment_μB_per_formula_unit": 2.87}, "without_it_on_the_same_k_points": {"sizes_of_spin_moments_μB": {"Np": 2.88}, "net_spin_moment_μB_per_formula_unit": 3.0}, "list_of_orders": [{"order": "spins opposed in half of the Np–Np pairs at 6.92 Å and half at 8.37 Å", "energy_meV_per_magnetic_atom": -0.4}, {"order": "spins opposed in all of the Np–Np pairs at 6.92 Å and half at 8.37 Å", "energy_meV_per_magnetic_atom": -0.3}, {"order": "spins opposed in all of the Np–Np pairs at 6.92 Å and all at 8.37 Å", "energy_meV_per_magnetic_atom": -0.3}, {"order": "spins opposed in all of the Np–Np pairs at 6.92 Å and none at 8.37 Å", "energy_meV_per_magnetic_atom": -0.3}, {"order": "parallel spins", "energy_meV_per_magnetic_atom": 0}]}, "structure": {"cell": {"a": 6.918, "c": 13.577}, "sites": [["Rb", "2a", 0, 0, 0], ["In", "2a", 0, 0, 0.3319], ["Np", "2a", 0, 0, 0.6647], ["Cl", "4c", 0.1774, 0.1774, 0.5202], ["Cl", "4c", 0.188, 0.188, 0.8018], ["Cl", "4c", 0.2332, 0.2332, 0.1697]], "relaxed_in": "r²SCAN+rVV10", "starting_structure": "a calculated one from the Alexandria database"}, "ground_state": {"method": "r²SCAN+rVV10", "program": "dft", "energy_above_hull_meV_per_atom": 151}, "notes_on_the_results": {"notes": ["By their coarse meshes of k-points, the list's energies can be several meV off.", "The lowest orders that were compared lie within 1 meV per magnetic atom of each other, so in this method the crystal would order only below about 10 K, if at all, unless other pairs of spins couple more strongly.", "The magnetic order is undecided, since the lowest states are too close to rank with confidence. One of them has opposed spins and no net moment, and the values are for another.", "No state is clearly lower than this one, of those found from eight collinear starts. The list's distances and energies, per Np, are from rougher runs with fewer k-points, on the structure relaxed from parallel spins. With the full k-points, and relaxed only where that promised a gain, the best other state lies 0.2 meV per Np lower. That is so slight that parallel spins are shown by convention. In the rougher runs, an opposed order at −0.1 meV per Np has a gap in r²SCAN+rVV10 that is 0.14 eV wider than parallel spins'. The list leaves out further states, from −0.1 up."]}}